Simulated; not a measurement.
{"material": "GaN with Ca on 16.7% of the cation sites and Si on 16.7% of the cation sites, stress-free", "series": ["GaN with 8 X on cation sites and 8 Si on cation sites, in a cell of 48 formula units, stress-free: the element X changes", "GaN with 8 Ca on cation sites and 8 X on cation sites, in a cell of 48 formula units, stress-free: the element X changes", "GaN with n Ca on cation sites and n Si on cation sites, in a cell of 48 formula units, stress-free: the number n changes"], "method": "Plane-wave PAW DFT in our DFT code, with static nuclei, in a neutral periodic cell of 48 formula units, Ga32Ca8Si8N48. Structures were searched with the learned potential PET-MAD, which also proposed the steps, and relaxed on r²SCAN+rVV10's forces at the k-point (¼, ¼, ¼). Values in r²SCAN, PBEsol and LDA are each relaxed again in that functional, on its own lattice, and HSE06's are single points on the r²SCAN+rVV10 structures. Energies, gaps and charges are taken on four k-points that include Γ, after a search for lower electronic states, which also tries spin in the main method, and in the others if the gap is narrow. A gap is between the last filled and the first empty level there, a defect's included. The smooth cutoff is centred at 570 eV, or 510 eV in HSE06. The cell's size and c/a are free, and it keeps its hexagonal shape. The cations are in one fixed quasi-random arrangement. Coordinations are Hoppe's effective ones, with their weighted bond lengths. The dopants' and vacancies' sites aren't searched again in the reversed state, so it can differ in energy. Uniform reversal is a climbing elastic band on which the columns of atoms along c are held in step. The atoms are otherwise free. A barrier is its top over the starting state. That top wasn't tested for a second unstable direction, so a lower way may lie beside it. The polarisation is half the charge that a reversal moves along c, by Berry phases. Those phases, and the images' and the reversed state's energies, are at (¼, ¼, ¼). The steepest slope is the field along c at which the band's own path would run downhill throughout. Nothing is relaxed in a field, so it only estimates the intrinsic coercive field. Real films switch by nuclei and moving walls, at lower fields. The free path holds no atoms, and its barrier depends on the cell's size. It was searched with PET-MAD, on which its way between the saddles rests. The other methods have only the saddle that is highest in the main one.", "known_errors": ["The checks against measurements give mean differences, for r²SCAN+rVV10 unless another method is named. Our marks were set beforehand. A value's is in brackets, and changes between compositions or stresses have to be within 50% of their size, with 80% going the right way.", "The polarisation, against the remanent one of AlScN, AlBN, AlYN, AlGdN, GaScN and ZnMgO films: 7% off on 15 values (mark 10%); the changes are 37% off; 6 of 6 go the right way. This met our marks.", "The steepest slope of a uniform reversal's energy against its polarisation, in stress-free cells, against alloy films' coercive fields: 4.0 times as large on 9 values (mark 50%). This missed our marks. In clamped AlScN it's 6 times. Films switch by nuclei and moving walls.", "That slope's relative changes, against those of coercive fields: the changes are 39% off; 12 of 14 go the right way. This met our marks.", "Barriers have no measured values. Other dopants weren't checked, nor the effects of vacancies.", "VASP's r²SCAN+rVV10 differs by 1% on 6 barriers (of 228 meV per formula unit on average).", "In undoped crystals, on 24 barriers (of 409 meV per formula unit on average), the differences from the RPA are 3% for r²SCAN+rVV10, 4% for r²SCAN, 8% for PBEsol, 4% for LDA and 2% for HSE06.", "The free path is searched twice, the second time harder, and the lower sound one is kept. ", "Our DFT code warns that the Berry phases' mesh is coarse, but 2×2×4 k-points changed 7 polarisations by 0.2% at most.", "Another quasi-random arrangement of the dopants changed 12 uniform barriers by 4% on average, and 19 meV per formula unit at most."], "starting_state": {"r²SCAN+rVV10": {"a_A": 3.233, "c_A": 5.205, "c_over_a": 1.61, "mean_u": 0.3803, "least_and_most_buckling_of_a_column_A": [0.26, 0.82], "volume_per_cation_site_A3": 23.56, "by_element": {"Ga": {"coordination": 3.8, "bond_A": 1.945, "bader_charge_e": 1.64}, "Ca": {"coordination": 4.0, "bond_A": 2.258, "bader_charge_e": 1.45}, "Si": {"coordination": 3.8, "bond_A": 1.774, "bader_charge_e": 3.12}, "N": {"coordination": 3.3, "bond_A": 1.905, "bader_charge_e": -1.86}}}, "gap_eV": {"r²SCAN+rVV10": 1.79, "HSE06": 2.65}}, "uniform_reversal": {"by the layered hexagonal structure": {"motion": "Each buckled layer flattens, and buckles the other way.", "barrier_meV_per_formula_unit": {"r²SCAN+rVV10": 415.7, "r²SCAN": 419.4, "PBEsol": 379.3, "LDA": 388.2, "HSE06": 420.6}, "polarisation_uC_per_cm2": {"r²SCAN+rVV10": 127.5, "r²SCAN": 126.8, "PBEsol": 127.2, "LDA": 129.7}, "steepest_slope_as_a_field_there_and_back_MV_per_cm": {"r²SCAN+rVV10": [44.8, 47.9], "r²SCAN": [45.9, 49.7], "PBEsol": [41.8, 44.2], "LDA": [42.5, 44.9]}, "reversed_state's_energy_meV_per_formula_unit": {"r²SCAN+rVV10": -2.2, "r²SCAN": -1.8, "PBEsol": -2.1, "LDA": -2.7}, "r²SCAN+rVV10": {"anions'_mean_travel_against_the_cations_A": 1.25, "effective_charge_of_an_anion_over_that_travel_e": -3.0, "images": {"charge_switched_uC_per_cm2": [0.0, 3.8, 11.4, 25.8, 51.6, 88.1, 129.2, 171.7, 208.2, 232.1, 244.9, 251.4, 255.0], "energy_meV_per_formula_unit": [0.0, 13.9, 63.8, 152.7, 265.8, 371.5, 415.5, 367.7, 257.3, 143.1, 58.0, 11.3, -2.2], "largest_force_left_eV_per_A": 0.05}}, "top": {"r²SCAN+rVV10": {"a_A": 3.389, "c_A": 4.66, "c_over_a": 1.375, "mean_u": 0.5028, "least_and_most_buckling_of_a_column_A": [-0.04, 0.0], "volume_per_cation_site_A3": 23.17, "by_element": {"Ga": {"coordination": 3.6, "bond_A": 1.96, "bader_charge_e": 1.66}, "Ca": {"coordination": 4.7, "bond_A": 2.276, "bader_charge_e": 1.43}, "Si": {"coordination": 3.7, "bond_A": 1.785, "bader_charge_e": 3.1}, "N": {"coordination": 3.2, "bond_A": 1.922, "bader_charge_e": -1.86}}}, "gap_eV": {"r²SCAN+rVV10": 1.38, "HSE06": 2.2}}}}, "lowest_free_path_found": {"search": "PET-MAD relaxed 10 paths, towards 1 reversed state. The one that was kept, by its r²SCAN+rVV10 top, began as the route by the layered hexagonal structure, taken by single columns. It has 19 high summits in PET-MAD, of which r²SCAN+rVV10 refined 1.", "barrier_meV_per_formula_unit": {"r²SCAN+rVV10": 87.4, "r²SCAN": 83.9, "PBEsol": 80.9, "LDA": 85.1, "HSE06": 82.6}, "r²SCAN+rVV10": {"barrier_eV_per_cell": 4.2, "barrier_over_the_lowest_uniform_one": 0.21, "columns_at_the_top": {"under a fifth of the way": 13, "on their way": 2, "over four fifths of the way": 9}}, "top": {"r²SCAN+rVV10": {"a_A": 3.25, "c_A": 5.228, "c_over_a": 1.609, "mean_u": 0.4863, "least_and_most_buckling_of_a_column_A": [-0.85, 0.84], "volume_per_cation_site_A3": 23.91, "by_element": {"Ga": {"coordination": 3.8, "bond_A": 1.94, "bader_charge_e": 1.64}, "Ca": {"coordination": 4.0, "bond_A": 2.277, "bader_charge_e": 1.45}, "Si": {"coordination": 3.9, "bond_A": 1.786, "bader_charge_e": 3.11}, "N": {"coordination": 3.3, "bond_A": 1.907, "bader_charge_e": -1.86}}}, "gap_eV": {"r²SCAN+rVV10": 1.73, "HSE06": 2.59}}}, "changes": {"from": "GaN, stress-free", "the barrier to uniform reversal by the layered hexagonal structure, in meV per formula unit": {"r²SCAN+rVV10": -74.5, "r²SCAN": -76.0, "PBEsol": -88.8, "LDA": -98.8, "HSE06": -69.1, "methods_agree_on_the_sign": "yes"}, "the barrier on the lowest free path found, in meV per formula unit": {"r²SCAN+rVV10": -38.8, "r²SCAN": -36.1, "PBEsol": -37.6, "LDA": -41.5, "HSE06": -33.8, "methods_agree_on_the_sign": "yes"}, "the polarisation that reverses by the layered hexagonal structure, in μC/cm²": {"r²SCAN+rVV10": -6.7, "r²SCAN": -6.7, "PBEsol": -6.5, "LDA": -6.9, "methods_agree_on_the_sign": "yes"}}, "r²SCAN+rVV10_structure_at_the_top_by_the_layered_hexagonal_structure": {"cell_A": [[10.166, 0.0, 0.0], [0.0, 11.739, 0.0], [0.0, 0.0, 9.32]], "fractional_positions": {"Ga": "0.0031 0.0007 0.9834; 0.1714 0.2546 0.9734; 0.9978 0.1724 0.2136; 0.9961 0.9958 0.4517; 0.1688 0.2524 0.4644; 0.9987 0.1696 0.7236; 0.1470 0.4191 0.7191; 0.9628 0.6522 0.2204; 0.1657 0.9328 0.2203; 0.0036 0.5002 0.4500; 0.9912 0.6660 0.7167; 0.1524 0.9088 0.7194; 0.3431 0.1702 0.2215; 0.5071 0.4152 0.2198; 0.4962 0.2604 0.4994; 0.3227 0.5035 0.9369; 0.4956 0.7331 0.9733; 0.5047 0.9173 0.2174; 0.5245 0.7470 0.4669; 0.5107 0.9091 0.7211; 0.8358 0.2611 0.9642; 0.6632 0.1800 0.2289; 0.6734 0.0018 0.4616; 0.8381 0.2460 0.4732; 0.6739 0.1684 0.7095; 0.8429 0.4182 0.7022; 0.6707 0.4921 0.9632; 0.8252 0.9245 0.1962; 0.6643 0.5010 0.4794; 0.8350 0.7581 0.4613; 0.6838 0.6697 0.7216; 0.8371 0.9235 0.7343", "Ca": "0.1799 0.4196 0.2197; 0.3263 0.9891 0.9722; 0.3321 0.9893 0.4657; 0.3260 0.1573 0.7176; 0.5028 0.4322 0.7222; 0.3202 0.6967 0.7075; 0.6545 0.0208 0.9716; 0.8378 0.7477 0.9666", "Si": "0.0031 0.4957 0.9941; 0.1713 0.7305 0.0350; 0.1624 0.7356 0.4097; 0.5022 0.2649 0.9426; 0.3574 0.6480 0.2381; 0.3233 0.5028 0.5017; 0.8247 0.4134 0.2375; 0.6631 0.6551 0.2204", "N": "0.9906 0.0083 0.2190; 0.1687 0.2337 0.2103; 0.0035 0.1656 0.4641; 0.1724 0.4256 0.4729; 0.0053 0.0067 0.7183; 0.1457 0.2621 0.7289; 0.0002 0.1701 0.9754; 0.1517 0.4253 0.9670; 0.9691 0.4886 0.2194; 0.2043 0.7139 0.2244; 0.0074 0.6669 0.4274; 0.1429 0.8808 0.4204; 0.9924 0.5082 0.7277; 0.1265 0.7588 0.7247; 0.0296 0.6430 0.0121; 0.1417 0.8752 0.0225; 0.3367 0.0053 0.2189; 0.5027 0.2577 0.2221; 0.3352 0.1843 0.4672; 0.4844 0.4342 0.4757; 0.3302 0.9575 0.7197; 0.5178 0.2481 0.7265; 0.3547 0.1944 0.9749; 0.4944 0.4160 0.9694; 0.3641 0.5084 0.2345; 0.5044 0.7206 0.2442; 0.3118 0.6550 0.4601; 0.5256 0.9034 0.4407; 0.3030 0.5037 0.7061; 0.5306 0.7487 0.7043; 0.3218 0.6633 0.9878; 0.5070 0.8857 0.0002; 0.6701 0.0149 0.2286; 0.8312 0.2661 0.2221; 0.6672 0.1747 0.4714; 0.8352 0.4159 0.4576; 0.6682 0.0028 0.7067; 0.8366 0.2553 0.7177; 0.6585 0.2126 0.9729; 0.8493 0.4277 0.9844; 0.6794 0.4935 0.2270; 0.8091 0.7490 0.2222; 0.6822 0.6574 0.4320; 0.8361 0.9189 0.4692; 0.6959 0.5127 0.7183; 0.8363 0.7548 0.7048; 0.6476 0.6456 0.0119; 0.8432 0.9319 0.9640"}}, "run_times": ["one route's r²SCAN+rVV10 relaxations and elastic bands in our DFT code, with starts and steps from PET-MAD (96 atoms): 924 s on 8 vCPUs (Intel Xeon).", "a search for paths with PET-MAD, and its r²SCAN+rVV10 saddles in our DFT code, 2 runs (96 atoms): 2,659 to 4,666 s each on 16 vCPUs (AMD EPYC, Intel Xeon).", "r²SCAN+rVV10 single points in our DFT code, with a search for lower electronic states and Bader charges (96 atoms): 772 s on 8 vCPUs (Intel Xeon).", "the phases, bands and saddle relaxed again in r²SCAN, in our DFT code, with steps from PET-MAD (96 atoms): 1,889 s on 8 vCPUs (Intel Xeon).", "r²SCAN single points in our DFT code, with a search for lower electronic states (96 atoms): 154 s on 8 vCPUs (Intel Xeon).", "the phases, bands and saddle relaxed again in PBEsol, in our DFT code, with steps from PET-MAD (96 atoms): 709 s on 8 vCPUs (Intel Xeon).", "PBEsol single points in our DFT code, with a search for lower electronic states (96 atoms): 84 s on 8 vCPUs (AMD EPYC).", "the phases, bands and saddle relaxed again in LDA, in our DFT code, with steps from PET-MAD (96 atoms): 659 s on 8 vCPUs (Intel Xeon).", "LDA single points in our DFT code, with a search for lower electronic states (96 atoms): 110 s on 8 vCPUs (Intel Xeon).", "HSE06 single points in our DFT code, with a search for lower electronic states (96 atoms): 2,537 s on 16 vCPUs (AMD EPYC).", "r²SCAN+rVV10 single points in our DFT code, with a search for lower electronic states and Berry phases (96 atoms): 260 s on 8 vCPUs (Intel Xeon).", "r²SCAN single points in our DFT code, with a search for lower electronic states and Berry phases (96 atoms): 414 s on 8 vCPUs (Intel Xeon).", "PBEsol single points in our DFT code, with a search for lower electronic states and Berry phases (96 atoms): 176 s on 8 vCPUs (Intel Xeon).", "LDA single points in our DFT code, with a search for lower electronic states and Berry phases (96 atoms): 128 s on 8 vCPUs (Intel Xeon)."]}